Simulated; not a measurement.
{"formula": "Ge", "space_group": "P6_3/mmc", "property": "point defect", "of": {"defect": "Al on Ge's site", "site": ["Ge", "4e", 0, 0, 0.0932]}, "method": {"name": "r²SCAN supercell at one k-point, searched from several starting structures in PBEsol, corrected for its size, and set against HSE06's band edges", "program": "VASP 6.6.1, with our DFT code for the band edges and the permittivity, and pydefect 0.10.1 for the correction", "known_error": "Twenty-four acceptors' levels were 0.26 eV from measured ones on average, and mostly too deep; formation energies were 0.5 eV off for Schottky and Frenkel pairs, nearly all in halides, and a like calculation of neutral oxygen vacancies was 0.8 eV off."}, "notes": ["Charges from +1 to −1 were calculated, in a supercell of 56 atoms whose images lie 10.6 Å apart. There, at one mean-value k-point, away from Γ, VASP relaxed eight defect structures with PBEsol, and then, with r²SCAN, the best at each charge that the defect held. A relaxation stops, often at its first step in the second functional, once it is predicted to gain under 4 meV more in the first or 8 meV in the second, and that gain is counted. One that runs out of steps may have up to 50 meV left. The size correction (after Kumagai and Oba) uses a static permittivity of 14.6 to 15.7 by axis, from our DFT code's perturbation theory with r²SCAN. That functional gives this crystal a direct gap of only 0.27 eV, so the permittivity is a rough one, from a coarse k-mesh that avoids the points of high symmetry. Of two sites it is on the one that is lowest at a charge of −1, by 0.00 eV in PBEsol. Its other charges were started only there, and on another site its levels may differ.", "Only the nearest neighbours are listed, so longer bonds may be left out."], "caution": "The crystal's structure or ground state is in some doubt; see the notes after the results.", "structure": {"cell": {"a": 4.004, "c": 13.144}, "sites": [["Ge", "4e", 0, 0, 0.0932], ["Ge", "4f", "1/3", "2/3", 0.1559]], "relaxed_in": "r²SCAN", "starting_structure": "a calculated one from the Materials Project"}, "values": {"host_band_gap_eV": 0.57, "stable_charges": [0, -1], "transition_levels": [{"charges": "0/-1", "above_valence_band_eV": 0.02, "below_conduction_band_eV": 0.55, "kind": "shallow acceptor"}], "formation_energy_with_fermi_level_at_valence_band_top_eV": {"0": 0.22, "-1": 0.24}, "formation_energy_with_fermi_level_in_mid_gap_eV": -0.05, "growth_for_these_energies": {"favours_the_defect": "most", "chemical_potentials_from_elements_at_0_K_eV": {"Al": 0.0, "Ge": 0.0}, "in_equilibrium_with": ["the phases into which the crystal would decompose, in its place", "elemental Al", "elemental Ge"]}}, "measured": ["Measured on Ge (Fd-3m): defect level above the valence band 0.01 eV (for Al, acceptor, substitutional).", "Measured on Ge (Fd-3m): defect level above the valence band 0.0102 eV (for Al, acceptor, ionization energy).", "Measured on Ge (diamond, Fd-3m): defect level above the valence band 0.0102 eV (for Al, acceptor, substitutional).", "Measured on Ge (Fd-3m): defect level above the valence band 0.011 eV (for Al, acceptor).", "Measured on Ge (diamond, Fd-3m): defect level above the valence band 0.0102 eV (for Al, acceptor)."], "ground_state": {"method": "r²SCAN", "program": "our DFT code", "energy_above_hull_meV_per_atom": 8, "magnetic_order": "none"}, "notes_on_the_results": {"notes": ["Aligned by the mean electrostatic potential, HSE06's valence-band top lies 0.11 eV below r²SCAN's, and its conduction-band bottom 0.17 eV above r²SCAN's, whose gap is 0.28 eV with the supercell's settings. Unless it is said below, a deep level stays put while those edges move, so its depth changes by that edge's shift.", "The level (0/−1) is shallow: no deeper state of its hole was found by a search that began in PBEsol, and a hydrogen-like model with a calculated band mass of 0.36 free-electron masses binds it by roughly 0.022 eV.", "At a charge of −1, it has 4 Ge at 2.45 Å, where Ge had 4 Ge at 2.45 Å.", "These energies put the crystal 8 meV per atom above its competing phases of other formulas, which is within the functional's error, so it is taken as level with them, which narrows the chemical potentials' range or fixes them.", "With the Fermi level less than 0.33 eV below the conduction-band bottom its energy is below zero, so it would form until it had pushed the Fermi level back.", "The remaining notes are on the crystal's structure and ground state.", "Another structure of this formula, a measured one (COD 9011999) in space group Fd-3m, lies 7 meV per atom below the crystal.", "In r²SCAN, a gap as narrow as this crystal's is often half the real one, or less."]}, "run_times": {"this_property": ["Our DFT code, r²SCAN single point (8 atoms, 72 k-points): 5 s on 4 vCPUs (AMD EPYC).", "Our DFT code, HSE06 single point with band energies, 2 runs (8 atoms, 98 k-points): 35 s (bands at 1 k-point) and 49 s (bands at 3 k-points) on 16 vCPUs (AMD EPYC).", "Our DFT code, r²SCAN single point with band energies (8 atoms, 147 k-points, bands at 4 k-points): 6 s on 4 vCPUs (AMD EPYC).", "Our DFT code, r²SCAN DFPT permittivity and Born charges with their ground state (8 atoms, 72 k-points): 4.7 min on 4 vCPUs (AMD EPYC).", "Our DFT code, r²SCAN DFPT Γ-point phonons with their ground state (8 atoms, 72 k-points): 3.4 min on 16 vCPUs (AMD EPYC).", "pydefect, finite-size charge corrections, 7 runs: 2 to 3 s each on 4 vCPUs (Intel Xeon), summing to 17 s.", "Its runs, timed or not, include those on the perfect crystal, and any on an element, but not those behind its hull of competing phases."]}}